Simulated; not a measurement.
{"formula": "Ca4Pd5As5", "space_group": "Cmcm", "property": "relaxed structure and formation energy", "method": {"name": "r²SCAN", "program": "dft", "known_error": "On compounds other than oxides and halides in our tests, it missed measured formation enthalpies by 0.06 eV per atom and volumes by 1.6% on average. Its competing phases and elements may have used any of our builds. Put on one zero, their energies agreed within 0.13 meV per atom in nine of ten, but about one magnetic run in fifty ended in another state."}, "notes": ["A learned potential took the relaxation's first steps, and DFT finished it. No distortion of lower symmetry was looked for, except any that an order of spins or orbitals brings, so the crystal may be unstable against one.", "The hull is built from a list of measured and predicted phases of these elements, in the same method. Most of those were relaxed by a learned potential and then loosely by DFT, which in a few left the potential's cell as it was.", "In our tests the cohesive energies of 22 transition metals missed by 0.4 eV per atom on average, and a compound carries its elements' errors in proportion.", "The states at the Fermi level are averaged over about 0.1 eV.", "A label such as Ca1 counts that element's sites, in the structure's order.", "The formation energy is relative to fcc Ca, fcc Pd (ferromagnetic in r²SCAN, unlike the real metal; the moments lower that metal by about 10 meV per Pd atom) and black As (not its usual form).", "Our list of phases has no other structure of this formula, so none was compared."], "structure": {"cell": {"a": 4.259, "b": 32.435, "c": 8.264}, "sites": [["Ca", "8f", 0, 0.1939, 0.0042], ["Ca", "8f", 0, 0.421, 0.5027], ["Pd", "4a", 0, 0, 0], ["Pd", "4c", 0, 0.12, 0.25], ["Pd", "4c", 0, 0.4999, 0.25], ["Pd", "4c", 0, 0.7336, 0.25], ["Pd", "4c", 0, 0.8792, 0.25], ["As", "4c", 0, 0.0455, 0.25], ["As", "4c", 0, 0.2687, 0.25], ["As", "4c", 0, 0.3449, 0.25], ["As", "4c", 0, 0.6572, 0.25], ["As", "4c", 0, 0.954, 0.25]], "relaxed_in": "r²SCAN", "before_relaxation": {"source": "a guess, made by putting other elements into another crystal's structure, and relaxing or resizing it with learned potentials", "space_group": "Cmcm", "cell": {"a": 4.239, "b": 32.678, "c": 8.224}, "sites": [["Ca", "8f", 0, 0.1938, 0.0006], ["Ca", "8f", 0, 0.4205, 0.5016], ["Pd", "4a", 0, 0, 0], ["Pd", "4c", 0, 0.1199, 0.25], ["Pd", "4c", 0, 0.4995, 0.25], ["Pd", "4c", 0, 0.7321, 0.25], ["Pd", "4c", 0, 0.8801, 0.25], ["As", "4c", 0, 0.046, 0.25], ["As", "4c", 0, 0.2685, 0.25], ["As", "4c", 0, 0.3449, 0.25], ["As", "4c", 0, 0.6572, 0.25], ["As", "4c", 0, 0.954, 0.25]]}}, "values": {"formation_energy_eV_per_atom": -0.981, "energy_above_hull_meV_per_atom": 3, "cohesive_energy_eV_per_atom": 4.07, "band_gap_eV": 0.0, "states_at_fermi_level_per_eV_per_atom": 0.36, "unenhanced_sommerfeld_coefficient_mJ_per_K2_per_mol_of_atoms": 0.85, "density_g_per_cm3": 6.21, "volume_Å3_per_atom": 20.39, "magnetic_order": "none", "dimensions_of_bonding": 3, "is_polar": false, "nearest_neighbours_Å": {"Pd–As": 2.4, "Ca–As": 3.14, "Ca–Pd": 3.14}, "neighbours": {"Ca1": "5 Pd at 3.14 to 3.21 Å and 7 As (3 at 3.17, 2 at 3.23 and 2 at 3.24 Å)", "Ca2": "6 As at 3.14 to 3.26 Å and 8 Pd at 3.24 to 3.33 Å [CaAs₆ trigonal prism]", "Pd1": "4 As (2 at 2.54 and 2 at 2.55 Å) and 4 Pd at 2.97 Å [PdAs₄ square, angles 71 to 109°]", "Pd2": "3 As (1 at 2.42 and 2 at 2.45 Å) and 2 Ca at 3.14 Å [PdAs₃ trigonal plane]", "Pd3": "4 As (2 at 2.59 and 2 at 2.60 Å), 4 Pd at 2.97 Å and 4 Ca (2 at 3.28 and 2 at 3.30 Å)", "Pd4": "3 As (2 at 2.42 and 1 at 2.48 Å) and 6 Ca (2 at 3.15 and 4 at 3.21 Å) [PdAs₃ trigonal plane]", "Pd5": "3 As (2 at 2.40 and 1 at 2.43 Å) and 2 Ca at 3.17 Å [PdAs₃ trigonal plane]", "As1 and As5": "5 Pd at 2.42 to 2.60 Å and 4 Ca at 3.14 to 3.17 Å", "As2 and As3": "2 Pd at 2.40 to 2.42 Å, 1 As at 2.47 Å and 6 Ca at 3.17 to 3.24 Å", "As4": "3 Pd (2 at 2.45 and 1 at 2.48 Å) and 6 Ca (4 at 3.17 and 2 at 3.26 Å)"}, "lowest_mixture_of_other_formulas": [{"formula": "Ca3Pd4As4", "space_group": "Pmmm", "share_of_atoms": 0.786, "formation_energy_eV_per_atom": -0.964, "structure_is_by_analogy": true}, {"formula": "CaPdAs", "space_group": "P-6m2", "share_of_atoms": 0.214, "formation_energy_eV_per_atom": -1.058, "structure_is_by_analogy": true}], "energy_above_that_mixture_meV_per_atom": 3}, "notes_on_the_results": {"notes": ["Through its 7 As, Ca1 shares faces with 4 Ca, edges with 6 Ca and 5 Pd, and corners with 10 Ca and 6 Pd. Through its 6 As, Ca2 shares faces with 2 Ca, edges with 4 Ca and 8 Pd, and corners with 8 Ca (Ca–As–Ca 134 to 141°) and 9 Pd. Through its 3 to 4 As, each Pd shares edges with 4 to 6 Ca and 0 to 6 Pd, and corners with 4 to 8 Ca and 4 to 8 Pd (Pd–As–Pd 120 to 126°).", "The relaxed crystal is itself among the listed phases, one built by analogy with a form of Ca₄Pd₅P₅.", "No lower state came from starting with parallel spins."]}, "run_times": {"relaxation_and_ground_state": ["The learned potential PET-MAD, first guess at the structure, which DFT may not use (28 atoms): 11 s on 4 vCPUs (AMD EPYC).", "r²SCAN single point, 5 runs (28 atoms): from 7 s (80 k-points, light settings) to 62 s (80 k-points, spin-polarised, light settings) on 16 vCPUs, summing to 3.0 min.", "r²SCAN relaxation (28 atoms, 80 k-points, 5 steps): 64 s on 16 vCPUs (Intel Xeon).", "r²SCAN single point with band energies (28 atoms, 80 k-points, bands at 98 k-points): 30 s on 16 vCPUs (AMD EPYC).", "Together these used 75 vCPU-minutes."]}}